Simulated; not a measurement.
{"formula": "CuInSiS4", "space_group": "I-4", "property": "point defect", "of": {"defect": "interstitial H"}, "method": {"name": "r²SCAN supercell at one k-point, searched from several starting structures in PBEsol, corrected for its size, and set against HSE06's band edges", "program": "VASP 6.6.1, with our DFT code for the band edges and the permittivity, and pydefect 0.10.1 for the correction", "known_error": "Hydrogen's levels were 0.07 eV from measured ones on average in eight semiconductors; formation energies were 0.5 eV off for Schottky and Frenkel pairs, nearly all in halides, and a like calculation of neutral oxygen vacancies was 0.8 eV off."}, "notes": ["Charges from +1 to −1 were calculated, in a supercell of 56 atoms whose images lie 11.2 Å apart. There, at one mean-value k-point, away from Γ, VASP relaxed ten defect structures with PBEsol, and then, with r²SCAN, the best at each charge that the defect held. A relaxation stops, often at its first step in the second functional, once it is predicted to gain under 4 meV more in the first or 8 meV in the second, and that gain is counted. One that runs out of steps may have up to 50 meV left. The size correction (after Kumagai and Oba) uses a static permittivity of 8.7 to 9.6 by axis.", "H₂ is taken as no richer than at 1000 K and 1 bar, and all else is at 0 K. Steam and hydrogen's other gaseous compounds are counted only as solids at 0 K, so in a crystal that hydrogen reduces easily the true formation energy is higher.", "Only its likeliest places were calculated, so a lower one may have been missed. Only the nearest neighbours are listed, so longer bonds may be left out. HSE06 often makes so wide a gap too narrow, by a few tenths of an eV or, in the widest, by over 2 eV, so levels may lie further from one edge or both than is given, and one just inside the true gap may be missed. The edges' error also passes into the formation energies of charged states, and of those with a shallow or localised carrier.", "The remaining notes are on the crystal's structure and ground state.", "r²SCAN puts Cu's and Ag's filled d levels too high, so such a compound's gap is typically 0.6 to 1.1 eV too narrow, and can close."], "values": {"host_band_gap_eV": 2.72, "stable_charges": [1, -1], "transition_levels": [{"charges": "+1/-1", "above_valence_band_eV": 1.88, "below_conduction_band_eV": 0.83}], "formation_energy_with_fermi_level_at_valence_band_top_eV": {"+1": 0.13, "-1": 3.9}, "formation_energy_with_fermi_level_in_mid_gap_eV": 1.49, "growth_for_these_energies": {"favours_the_defect": "most", "chemical_potentials_from_elements_at_0_K_eV": {"H": -0.71}, "in_equilibrium_with": ["H₂ gas at 1000 K and 1 bar"]}}, "structure": {"cell": {"a": 5.597, "c": 9.74}, "sites": [["Cu", "2a", 0, 0, 0], ["In", "2b", 0, 0, 0.5], ["Si", "2c", 0, 0.5, 0.25], ["S", "8g", 0.2167, 0.2547, 0.1375]], "relaxed_in": "r²SCAN", "starting_structure": "a calculated one, made by putting other elements into a structure from the Materials Project or the Crystallography Open Database and relaxing it with the learned potential PET-OMat"}, "ground_state": {"method": "r²SCAN", "program": "our DFT code", "energy_above_hull_meV_per_atom": 0, "magnetic_order": "none"}, "notes_on_the_results": {"notes": ["Aligned by the mean electrostatic potential, HSE06's valence-band top lies 0.70 eV below r²SCAN's, and its conduction-band bottom 0.15 eV above r²SCAN's, whose gap is 1.86 eV with the supercell's settings. Unless it is said below, a deep level stays put while those edges move, so its depth changes by that edge's shift.", "The level (+1/−1) takes more than one electron at once (negative U), and there the charge 0 lies 0.32 eV higher with its electron self-trapped (and its self-interaction taken out).", "At a charge of +1, it has 1 S at 1.33 Å. At a charge of −1, it has 1 Si at 1.57 Å and 1 In at 2.07 Å.", "The following capture's numbers are only for information, and aren't settled, since one of its two states is never stable. At a charge of 0 the defect can capture a hole from the valence-band top, which frees 2.20 eV. The atoms then move, by 3.3 amu^½ Å in mass-weighted distance, and give 0.57 eV to phonons, so the emission peaks at 1.63 eV. Of that relaxation, 0.07 eV is the correction for the cell's size, mostly for the ions' polarisation beyond it. The motion and its forces are only those within the cell. By the forces that set off that motion, the phonons' mean energy is 34 meV, and so the Huang–Rhys factor is 17. That makes the band 0.33 eV wide at half its height in the cold, and 0.43 eV at 300 K. The two states' parabolas cross 1.2 eV up, which is the classical barrier to capture without light. Any error in HSE06's gap passes into these energies. This capture is at the level (+1/0), 2.20 eV above the valence-band top and 0.52 eV below the conduction-band bottom. That isn't among the levels above, since the state at a charge of 0 misses being stable by 0.32 eV where it comes nearest. In that state the electron traps itself. 37% of its orbital is on one In, with 38% in all on three S nearby. The In's 4 bonds to S, of 2.45 to 2.67 Å, lengthen by 0.15 Å.", "With the Fermi level at the valence-band top, the formation energy is 2.33 eV at a charge of 0. By these runs that charge is never stable."]}, "run_times": {"this_property": ["Our DFT code, r²SCAN single point (7 atoms, 4×4×4 k-mesh): 5 s on 4 vCPUs (Intel Xeon 6975P-C).", "Our DFT code, HSE06 single point with band energies (7 atoms, 4×4×4 k-mesh, bands at 1 k-point): 21 s on 16 vCPUs (AMD EPYC).", "Our DFT code, r²SCAN single point with band energies (7 atoms, 128 k-points, bands at 4 k-points): 6 s on 4 vCPUs (Intel Xeon 6975P-C).", "Our DFT code, r²SCAN DFPT Γ-point phonons, permittivity and Born charges with their ground state (7 atoms, 5×5×5 k-mesh, further k-points of its own for the field's response): 25 s on 16 vCPUs (AMD EPYC).", "pydefect, finite-size charge corrections, 17 runs: 1 to 3 s each on 4 vCPUs (Intel Xeon), summing to 34 s.", "Its runs, timed or not, include those on the perfect crystal, and any on an element, but not those behind its hull of competing phases."]}}